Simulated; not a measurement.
{"formula": "HgAl2S4", "space_group": "I-4", "property": "infrared spectrum", "method": {"name": "r²SCAN, from the harmonic vibrations at Γ and the Born charges", "program": "dft", "known_error": "In our tests of r²SCAN on 200 measured infrared and Raman lines of 41 crystals, half of the frequencies were within 1.6% and nine in ten within 7%, soft ones worst, but no intensity was compared with a measurement."}, "notes": ["By symmetry, the optical modes are 3A, seen in Raman spectra alone; and 5B + 5E, seen in both Raman and infrared spectra.", "Only a few kinds of bond are examined in naming a mode's motion, so it may also stretch others.", "The lines are at their harmonic, transverse frequencies. Stability away from Γ wasn't calculated. Intensities are areas, averaged over directions and for a mole of the formula as it's written. A relative one has the largest as 100, and is null where symmetry forbids the line. Brackets give the direction of the field that is absorbed. Only the main shares of the kinetic energy are given.", "The values leave out spin–orbit coupling.", "The remaining notes are on the crystal's structure and ground state.", "The gap in r²SCAN is typically 20 to 30% too narrow, by our tests."], "values": {"infrared_active_lines": 10, "strongest_line_cm-1": 417, "its_intensity_km_per_mol": 1038, "total_intensity_km_per_mol": 3113, "highest_polar_longitudinal_frequency_cm-1": 494, "lines": [{"frequency_cm-1": 62, "symmetry": "B (∥ c)", "relative_intensity": 2, "raman_active": true, "kinetic_energy": "Hg 44%, S 33%, Al 23%"}, {"frequency_cm-1": 66, "symmetry": "E (⊥ c)", "relative_intensity": 7, "raman_active": true, "kinetic_energy": "S 45%, Hg 39%, Al 16%"}, {"frequency_cm-1": 177, "symmetry": "E (⊥ c)", "relative_intensity": 2, "raman_active": true, "kinetic_energy": "S 66%, Al 31%"}, {"frequency_cm-1": 197, "symmetry": "B (∥ c)", "relative_intensity": 9, "raman_active": true, "kinetic_energy": "S 72%, Al 28%"}, {"frequency_cm-1": 213, "symmetry": "A", "relative_intensity": null, "raman_active": true, "kinetic_energy": "S 100%"}, {"frequency_cm-1": 242, "symmetry": "E (⊥ c)", "relative_intensity": 19, "raman_active": true, "kinetic_energy": "S 78%, Al 17%"}, {"frequency_cm-1": 274, "symmetry": "B (∥ c)", "relative_intensity": 13, "raman_active": true, "kinetic_energy": "S 82%"}, {"frequency_cm-1": 301, "symmetry": "A", "relative_intensity": null, "raman_active": true, "kinetic_energy": "S 100%"}, {"frequency_cm-1": 373, "symmetry": "A", "relative_intensity": null, "raman_active": true, "kinetic_energy": "S 100%", "motion": "stretches Al–S"}, {"frequency_cm-1": 398, "symmetry": "B (∥ c)", "relative_intensity": 38, "raman_active": true, "kinetic_energy": "Al 64%, S 36%", "motion": "stretches Al–S"}, {"frequency_cm-1": 417, "symmetry": "E (⊥ c)", "relative_intensity": 100, "raman_active": true, "kinetic_energy": "Al 64%, S 36%", "motion": "stretches Al–S"}, {"frequency_cm-1": 447, "symmetry": "E (⊥ c)", "relative_intensity": 76, "raman_active": true, "kinetic_energy": "Al 58%, S 42%", "motion": "stretches Al–S"}, {"frequency_cm-1": 452, "symmetry": "B (∥ c)", "relative_intensity": 35, "raman_active": true, "kinetic_energy": "Al 57%, S 43%", "motion": "stretches Al–S"}]}, "structure": {"cell": {"a": 5.581, "c": 10.233}, "sites": [["Hg", "2a", 0, 0, 0], ["Al", "2b", 0, 0, 0.5], ["Al", "2c", 0, 0.5, 0.25], ["S", "8g", 0.2331, 0.2199, 0.6352]], "relaxed_in": "r²SCAN", "starting_structure": "a measured one from the Crystallography Open Database"}, "ground_state": {"method": "r²SCAN", "program": "dft", "energy_above_hull_meV_per_atom": 0, "magnetic_order": "none"}, "notes_on_the_results": {"notes": ["The Born charges, as means over directions and each element's atoms, are 2.45 for Hg, 2.62 for Al and −1.92 for S. A line's dipole needn't follow from the mean Born charges, since their principal values run from 2.15 to 3.11 for Al and from −2.52 to −1.04 for S."]}, "run_times": {"this_property": ["r²SCAN DFPT Γ-point phonons, permittivity and Born charges with their ground state (7 atoms, 5×5×5 k-mesh, further k-points of its own for the field's response): 21 s on 16 vCPUs (AMD EPYC)."]}}